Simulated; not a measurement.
{"formula": "BaYCuTe2Se", "space_group": "Cmcm", "property": "point defect", "of": {"defect": "La on Ba's site"}, "method": {"name": "DD-RSH-CAM supercell at one k-point, with the atoms held where r²SCAN+rVV10 left them after a search in PBEsol, and corrected for its size", "program": "VASP 6.6.1, with our DFT code for the band gap and the permittivities, and pydefect 0.10.1 for the correction", "known_error": "Seventeen donors' levels were 0.19 eV from measured ones on average, but the six deeper than 0.1 eV were 0.4 off and the worst 1.7."}, "notes": ["Charges from +1 to −1 were calculated, in a supercell of 48 atoms whose images lie 9.8 Å apart. There, at one mean-value k-point, away from Γ, VASP relaxed ten defect structures with PBEsol, and then, with r²SCAN+rVV10, the best at each charge that the defect held. A relaxation stops, often at its first step in the second functional, once it is predicted to gain under 4 meV more in the first or 8 meV in the second, and that gain is counted. One that runs out of steps may have up to 50 meV left. The size correction (after Kumagai and Oba) uses a static permittivity of 13.5 to 15.3 by axis.", "Only the nearest neighbours are listed, so longer bonds may be left out.", "A shallow level's depth isn't the hybrid's own, since the model takes its mass and permittivity from the study in r²SCAN.", "The remaining notes are on the crystal's structure and ground state.", "r²SCAN+rVV10 puts Cu's and Ag's filled d levels too high, so such a compound's gap is typically 0.6 to 1.1 eV too narrow, and can close.", "With spin–orbit coupling a gap in r²SCAN+rVV10 is usually too narrow, so it needn't be nearer the real one than the gap without."], "caution": "Some of these results are doubtful; see the notes after them.", "structure": {"cell": {"a": 4.327, "b": 14.663, "c": 10.849}, "sites": [["Ba", "4c", 0, 0.2693, 0.25], ["Y", "4a", 0, 0, 0], ["Cu", "4c", 0, 0.5293, 0.25], ["Te", "8f", 0, 0.3595, 0.5609], ["Se", "4c", 0, 0.9383, 0.25]], "relaxed_in": "r²SCAN+rVV10", "starting_structure": "a calculated one from the Open Quantum Materials Database"}, "values": {"host_band_gap_eV": 1.5, "stable_charges": [1, 0], "transition_levels": [{"charges": "+1/0", "above_valence_band_eV": 1.47, "below_conduction_band_eV": 0.03, "kind": "shallow donor"}]}, "ground_state": {"method": "r²SCAN+rVV10", "program": "our DFT code", "energy_above_hull_meV_per_atom": 0, "magnetic_order": "none"}, "notes_on_the_results": {"notes": ["VASP then ran DD-RSH-CAM on two of the defect's structures and on the perfect cell, with the atoms held. Those are the states that were stable in r²SCAN or might become so, with any other spin that lay lowest in PBEsol but that neither of the two could hold, and the hybrid hasn't tested any other charge. The valence-band top is the perfect cell's highest level, moved by r²SCAN's step from its k-point to the true top, and the gap of 1.5 eV is DD-RSH-CAM's by our DFT code. These values leave out spin–orbit coupling, which narrows the ground state's gap by 0.14 eV. DD-RSH-CAM's share of exact exchange falls from 100% at short range to 13% at long range, which is the inverse of the crystal's electronic permittivity, and is half way between at 0.4 Å. In our tests DD-RSH-CAM gives Cu₂O its measured gap, but makes those of CuCl, CuBr and CuI 0.5 to 0.8 eV too wide.", "As the Fermi level rises through the gap, the defect's charge goes from +1 to 0. (+1/0) is shallow: no deeper state of its electron was found, and a hydrogen-like model with a calculated band mass of 0.46 free-electron masses binds it by roughly 0.03 eV. No negative state was found to be stable in the gap.", "Counting from the valence-band top, the study from r²SCAN+rVV10's energies, in HSE06's gap of 1.3 eV, has (+1/0) shallow, about 0.03 eV from the conduction-band bottom by a hydrogen-like model.", "At a charge of +1, it has 2 Se at 3.12 Å, 6 Te at 3.43 to 3.50 Å and 1 Cu at 3.67 Å, where Ba had 2 Se at 3.29 Å, 6 Te at 3.53 to 3.62 Å and 1 Cu at 3.81 Å.", "Where La has a partly filled d or f shell, its levels are less sure, since its structures and spins come from semilocal functionals, and a hybrid too can misplace such a shell. At a charge of −1 the extra electrons spread widely from each of the search's usual starting structures that settled in PBEsol, whose conduction band lies too low. So four distorted starting structures were relaxed again at a k-point where that band lies 0.52 eV higher. None gave a settled structure with those electrons localised in the gap. A DX centre isn't ruled out."]}, "run_times": {"this_property": ["Our DFT code, r²SCAN DFPT permittivity and Born charges with their ground state (12 atoms, 80 k-points, 240-point k-mesh for the density and further k-points of its own for the field's response): 2.0 min on 16 vCPUs (AMD EPYC).", "Our DFT code, RPA@r²SCAN dielectric matrix at one q-point with its ground state (12 atoms, 3 k-points, 1,436 empty bands, 150 eV screening cutoff): 53 s on 16 vCPUs (Intel Xeon).", "Our DFT code, DD-RSH-CAM single point (12 atoms, 60 k-points): 2.2 min on 16 vCPUs (Intel Xeon).", "Our DFT code, DD-RSH-CAM's screened stand-in single point with band energies (12 atoms, 60 k-points, bands at 2 k-points): 6.1 min on 16 vCPUs (Intel Xeon).", "Our DFT code, r²SCAN single point, 2 runs (12 atoms): 13 s (48 k-points) and 18 s (120 k-points) on 4 vCPUs (AMD EPYC).", "Our DFT code, r²SCAN single point with band energies (12 atoms, 80 k-points, bands at 71 k-points): 13 s on 16 vCPUs (AMD EPYC).", "Our DFT code, r²SCAN single point with band energies (12 atoms, 80 k-points, bands at 15 k-points): 19 s on 4 vCPUs (AMD EPYC).", "Our DFT code, HSE06 single point with band energies (12 atoms, 60 k-points, bands at 2 k-points): 3.5 min on 16 vCPUs (Intel Xeon).", "Our DFT code, HSE06 single point (12 atoms, 60 k-points): 2.0 min on 16 vCPUs (Intel Xeon).", "Our DFT code, r²SCAN single point with band energies (12 atoms, 81 k-points, bands at 4 k-points): 17 s on 4 vCPUs (Intel Xeon).", "Our DFT code, r²SCAN DFPT Γ-point phonons, permittivity and Born charges with their ground state (12 atoms, 80 k-points, 240-point k-mesh for the density and further k-points of its own for the field's response): 2.9 min on 16 vCPUs (Intel Xeon).", "pydefect, finite-size charge corrections, 10 runs: 1 to 3 s each on 4 vCPUs (AMD EPYC), summing to 21 s.", "Its runs, timed or not, include those on the perfect crystal, and the semilocal search for the defect's structures."]}}